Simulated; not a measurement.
{"formula": "ScRuSi2", "space_group": "Pnma", "property": "plasma frequency and Fermi velocity", "method": {"name": "r²SCAN", "program": "The DFT code and BoltzTraP2 26.3.1", "known_error": "In our tests on 28 metals, its plasma frequencies missed the measured ones by 13% in the median and were mostly too high, most of all in the magnets Fe and FeSn, at 1.7 and 2.6 times the measured."}, "notes": ["BoltzTraP2 interpolated the bands from 376 irreducible k-points. The sums over the Fermi surface are at 300 K, without spin–orbit coupling. The plasma frequency is Drude's, unscreened. All electrons are taken to have one mean free path λ, which isn't calculated. Correlations that make electrons heavier are left out."], "structure": {"cell": {"a": 6.376, "b": 4.011, "c": 9.652}, "sites": [["Sc", "4c", 0.2258, 0.25, 0.1852], ["Ru", "4c", 0.091, 0.25, 0.9023], ["Si", "4c", 0.247, 0.25, 0.4786], ["Si", "4c", 0.4661, 0.25, 0.838]], "relaxed_in": "r²SCAN", "starting_structure": "a calculated one from the Alexandria database"}, "values": {"plasma_frequency_eV": 2.68, "rms_fermi_velocity_1e5_m_per_s": 2.88, "resistivity_times_mean_free_path_1e-16_ohm_m2": 21.5, "lowest_plasma_frequency_eV": 1.97, "highest_plasma_frequency_eV": 3.61, "resistivity_times_mean_free_path_along_best_axis_1e-16_ohm_m2": 12.9, "resistivity_times_mean_free_path_along_worst_axis_1e-16_ohm_m2": 34.0}, "ground_state": {"method": "r²SCAN", "program": "dft", "energy_above_hull_meV_per_atom": 62, "magnetic_order": "none"}, "notes_on_the_results": {"notes": ["The plasma frequency is 3.61 eV along b, 2.16 along c and 1.97 along a, with a root mean square of 2.68. On their own k-mesh, these sums have 0.51 states per eV and atom at the Fermi level.", "The resistivity times λ is 12.9 × 10⁻¹⁶ Ω m² along b, 30.7 along c and 34.0 along a, with a harmonic mean of 21.5."]}, "run_times": {"this_property": ["r²SCAN single point with band energies, 5 runs (16 atoms, 192 k-points): from 11 s (bands at 66 k-points) to 20 s (bands at 320 k-points) on 16 vCPUs (AMD EPYC), summing to 86 s.", "BoltzTraP2, band interpolation and Boltzmann transport, 3 runs (16 atoms): from 2 s (6 bands, 66 irreducible k-points) to 3 s (6 bands, 376 irreducible k-points) on 4 vCPUs (Intel Xeon), summing to 7 s.", "Together these used 23 vCPU-minutes."]}}